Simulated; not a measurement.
{"formula": "Na2PrErTe4", "space_group": "P2/m", "property": "refractive index and optical absorption", "method": {"name": "r²SCAN+rVV10 by independent particles, moved to HSE06's gap, without excitons, local fields, phonons or spin–orbit coupling", "program": "our DFT code", "known_error": "We have no test with 4f electrons held in the core, and in our tests on 54 other crystals with direct gaps over 1.2 eV, it missed the refractive index measured below the gap by 3% on average."}, "notes": ["If p, d or f levels of Te form a band edge, spin–orbit coupling mixes them, which can brighten a weak or forbidden transition, though not one that parity forbids, and can shrink the spread between polarisations. The 4f electrons of Pr and Er are held in the core, so every transition from or to them is missing, and the real crystal can absorb light below these onsets.", "The onsets share the error of HSE06's gap. In our tests on six semiconductors with 4f electrons in the core, HSE06's gap was narrower than the measured one, mostly an edge of absorption, by 0.35 eV on average and by up to 0.6.", "The remaining notes are on the crystal's structure and ground state.", "Pr and Er are calculated as trivalent, with their 4f electrons held in the core, so those moments and levels are left out. Their PAW files are pslibrary's, regenerated with an added f projector that was set by agreement with VASP.", "The gap in r²SCAN+rVV10 is typically 20 to 30% too narrow, by our tests.", "With spin–orbit coupling a gap in r²SCAN+rVV10 is usually too narrow, so it needn't be nearer the real one than the gap without.", "The ground state's values with spin–orbit coupling are our DFT code's without it, plus the changes that VASP finds in r²SCAN, since our DFT code can't add it with our PAW files that hold 4f electrons in the core."], "caution": "Some of these results are doubtful; see the notes after them.", "structure": {"cell": {"a": 7.718, "b": 4.453, "c": 7.864, "beta": 109.06}, "sites": [["Na", "1a", 0, 0, 0], ["Na", "1e", 0.5, 0.5, 0], ["Pr", "1f", 0, 0.5, 0.5], ["Er", "1g", 0.5, 0, 0.5], ["Te", "2m", 0.2577, 0, 0.7417], ["Te", "2n", 0.2649, 0.5, 0.2643]], "relaxed_in": "r²SCAN+rVV10", "starting_structure": "a calculated one from the Alexandria database"}, "values": {"refractive_index_at_long_wavelengths": 2.64, "electronic_permittivity": 6.98, "refractive_index_at_589_nm": 3.02, "refractive_index_at_589_nm_by_polarisation": {"perpendicular to the ab plane": 2.79, "along b": 3.13, "along a": 3.14}, "birefringence_at_long_wavelengths": 0.184, "birefringence_at_589_nm": 0.346, "abbe_number": null, "onset_of_direct_absorption_at_1_per_μm_eV": 2.55, "onset_above_band_gap_eV": 0.83, "onset_of_direct_absorption_at_10_per_μm_eV": 2.8, "direct_absorption_at_589_nm_per_μm": 0.3, "efficiency_of_an_ideal_solar_cell_0.5_μm_thick_by_direct_absorption_percent": 12.1}, "ground_state": {"method": "r²SCAN+rVV10", "program": "our DFT code", "energy_above_hull_meV_per_atom": 7, "magnetic_order_without_4f_moments": "none"}, "notes_on_the_results": {"notes": ["Every transition is moved up by 0.34 eV, which makes the least direct gap 1.72 eV, as in HSE06. That is also its band gap.", "The transition across r²SCAN+rVV10's least direct gap, at Γ, is weak: its Kane energy 2|p|²/m is 0.08 eV, as a mean over polarisations. That is summed over the 2 transitions within about 0.03 eV of the lowest. The first transition at that point whose mean Kane energy is 1 eV or more lies 1.10 eV higher.", "Direct absorption that is under 1 per μm, but can still matter in a thick piece, begins at the least direct gap of 1.72 eV.", "Some polarisation reaches 1 per μm at 2.33 eV, and at 2.75 eV all of them do, a spread of 0.42 eV. The first polarisation lies along b and the last at 4° from c, 90° apart.", "Up to 9 eV, the mean ε₂, smoothed by 0.1 eV, has peaks of 14 at 3.0 eV and 11 at 5.2 eV.", "Light of 589 nm lies above the direct gap, so the index there is the real part of a complex one, which we haven't tested and which can change fast with the wavelength. The mean index rises by 0.5147 from 656 to 486 nm, for an Abbe number of 3.9, which doesn't count, since the crystal absorbs at or near those wavelengths.", "Sunlight (AM1.5G) offers 22.0 mA/cm² above the band gap of 1.72 eV, of which a film 500 nm thick on a mirror, with no reflection at its front, absorbs 9.4. With only the radiative loss of a perfect absorber with that gap, a film's efficiency would be 12.1%.", "Spin–orbit coupling, which is left out, narrows the least direct gap by an estimated 0.29 eV, and may move the onsets by as much. The absorption at 589 nm could then be much stronger.", "The remaining notes are on the crystal's structure and ground state.", "The ground state's band edges weren't searched for again with spin–orbit coupling, so its gap with that may be too wide."]}, "run_times": {"this_property": ["Our DFT code, HSE06 single point with band energies (8 atoms, 54 k-points, bands at 4 k-points): 5.6 min on 16 vCPUs (Intel Xeon).", "Our DFT code, r²SCAN+rVV10 single point with independent-particle optics (8 atoms, 60 k-points, 30-point k-mesh for the optics, 107 bands, k·p interpolation between the k-points): 2.1 min on 4 vCPUs (Intel Xeon).", "Our DFT code, r²SCAN+rVV10 single point with independent-particle optics (8 atoms, 60 k-points, 1 k-point for the optics, 24 empty bands): 45 s on 4 vCPUs (Intel Xeon).", "Together these used 1.7 vCPU-hours."]}}